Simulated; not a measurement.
{"formula": "Fe5Co6Rh", "space_group": "Cmmm", "property": "magnetic ground state among collinear orders", "method": {"name": "r²SCAN", "program": "dft", "known_error": "On metals of V to Ni other than oxides and halides in our tests, it told rightly whether a magnet has a net moment or is an antiferromagnet in 82 of 96, made strong magnets' net moments 14% too large on average, and gave moments to 13 of 22 that have no magnetic order. Its competing phases and elements may have used any of our builds. Put on one zero, their energies agreed within 0.13 meV per atom in nine of ten, but about one magnetic run in fifty ended in another state."}, "notes": ["The moments are spins alone, and a site's is that within a sphere whose radius is about 0.4 of its atom's shortest bond.", "A label such as Fe1 counts that element's sites, in the structure's order.", "Moments that are too large can reverse the polarisation's sign, as they do in iron.", "r²SCAN puts the magnetic metals Cr, Fe and Co too low in energy beside many of their compounds, so one that has been made can seem unstable, most of all where that element is among its competing phases.", "In our tests r²SCAN made most magnetic metals' net moments too large, a few by over half. A weak moment can be several times too large, and even a large one may not be real."], "caution": "Some of these results are doubtful; see the notes after them.", "structure": {"cell": {"a": 4.023, "b": 12.105, "c": 5.745}, "sites": [["Fe", "2a", 0, 0, 0], ["Fe", "4i", 0, 0.3336, 0], ["Fe", "4j", 0, 0.3351, 0.5], ["Co", "4l", 0, 0.5, 0.2392], ["Co", "8n", 0, 0.1697, 0.2466], ["Rh", "2d", 0, 0, 0.5]], "relaxed_in": "r²SCAN", "starting_structure": "a calculated one from the Alexandria database"}, "values": {"magnetic_order": "ferromagnetic", "kind_of_order_is_decided_in_this_method": true, "net_moment_μB_per_formula_unit": 26.79, "magnetisation_T": 2.23, "site_moments_μB": {"Fe1": 3.05, "Fe2": 3.04, "Fe3": 3.11, "Co1": 2.01, "Co2": 1.98, "Rh": 0.89}, "spin_polarisation_at_fermi_level_percent": -56, "list_of_orders": [{"order": "parallel spins", "energy_meV_per_magnetic_atom": 0}, {"order": "spins opposed in all of the Co1–Fe1 pairs at 2.44 Å, none of the Co2–Fe2 pairs at 2.44 Å, none of the Co1–Fe2 pairs at 2.44 Å and none of the Co2–Fe3 pairs at 2.48 Å", "energy_meV_per_magnetic_atom": 181}, {"order": "spins opposed in none of the Co1–Fe1 pairs at 2.44 Å, all of the Co2–Fe2 pairs at 2.44 Å, none of the Co1–Fe2 pairs at 2.44 Å and 1/3 of the Co2–Fe3 pairs at 2.48 Å", "energy_meV_per_magnetic_atom": 206}]}, "ground_state": {"method": "r²SCAN", "program": "dft", "energy_above_hull_meV_per_atom": 23}, "notes_on_the_results": {"notes": ["By their coarse meshes of k-points, the list's energies can be several meV off.", "The polarisation is averaged over about 0.1 eV, and is negative since it favours the minority spin.", "This is the lowest state found from 38 collinear starts. The list's distances and energies, per Fe or Co atom, are from rougher runs with fewer k-points, on the structure relaxed from parallel spins. With the two compared states relaxed and with the full k-points, the best other state lies 171 meV per Fe or Co atom higher. The list leaves out further states, from +229 up.", "The ground state leaves out spin–orbit coupling, which is strong on Rh, and can change or remove the moments, and with them the order and any gap."]}}